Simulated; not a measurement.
{"formula": "Ni3O2(BO3)", "space_group": "Pbam", "property": "orbital make-up of the electronic states", "method": {"name": "r²SCAN+U (U = 2.4 eV on Ni), with Löwdin's projections of the states", "program": "our DFT code", "known_error": "In our tests on eleven compounds of Cr to Ni, VASP's U, which acts on other orbitals than our DFT code's, gave the d states 1 to 9 points more of the valence edge, in one made the lowest empty state another band's, and moved the d states' centre up by up to 0.4 eV and the anion's p down by up to 0.6 in the five where those were compared, while another choice of orbitals often changes a share by 10 to 60% of itself."}, "notes": ["Our DFT code projects the states on free atoms' orbitals, made orthogonal by Löwdin's method, and our own script averages over energy, so counts and shares are approximate.", "A shell's centre is the mean energy of the middle 80% of its filled states, over all its element's atoms, and its marks are the means around their 10% and 90% points. Its count includes its share of the bonds, so a formally empty shell has one too.", "What a shell has below the lowest energy that is counted, as in the 2s bands of N, O and F, is left out, so its count can be short.", "Energies are from the Fermi level, and states are counted down to −12 eV. A shell may have gaps between its marks, so its centre is a mean and needn't be a level. Weight in a distant band can pull a mark far out, and the centre too.", "The U lowers the filled states of the shell that it acts on and raises the empty ones, so these figures depend on its size.", "Densities of states are of both spins, and are converged to about 5%, except beside narrow peaks and in dips. Those at the Fermi level are averaged over about 0.1 eV, so beside a steep edge they take in its tail.", "The rest of the states lies in shells that aren't named, such as most elements' outer s, or in no orbital, as between the atoms. Most metals' empty p shells aren't projected on, so their neighbours' counts and shares take in part of that weight.", "The remaining notes are on the crystal's structure and ground state.", "r²SCAN+U can choose the wrong magnetic order, or give one to a crystal that really has none."], "caution": "The crystal's structure or ground state is in some doubt; see the notes after the results.", "values": {"filled_shells": {"Ni 3d": {"electrons_per_atom": 8.2, "centre_eV": -3.21, "lower_mark_eV": -5.9, "upper_mark_eV": -1.4}, "B 2p": {"electrons_per_atom": 1.0, "centre_eV": -5.76, "lower_mark_eV": -7.3, "upper_mark_eV": -2.7}, "O 2p": {"electrons_per_atom": 5.1, "centre_eV": -4.01, "lower_mark_eV": -7.1, "upper_mark_eV": -1.2}}, "states_at_the_fermi_level_per_eV_per_atom": 0.13, "mean_states_per_eV_per_atom_in_ranges_from_the_fermi_level": {"−1.5 to 0 eV": 0.47, "−0.3 to 0 eV": 0.18, "0 to 0.3 eV": 0.13, "0 to 1.5 eV": 0.074}, "shares_at_the_fermi_level_percent": {"O 2p": 64, "Ni 3d": 32, "the rest": 4}, "states_at_the_fermi_level_per_eV_per_atom_of_its_element": {"Ni 3d": 0.13, "B 2p": 0.006, "O 2p": 0.15}}, "structure": {"cell": {"a": 9.059, "b": 12.252, "c": 2.95}, "sites": [["Ni", "2a", 0, 0, 0], ["Ni", "2d", 0, 0.5, 0.5], ["Ni", "4g", 0.2412, 0.3859, 0], ["Ni", "4h", 0.0003, 0.2198, 0.5], ["B", "4g", 0.2242, 0.6385, 0], ["O", "4g", 0.1232, 0.1401, 0], ["O", "4g", 0.1482, 0.7358, 0], ["O", "4g", 0.149, 0.5415, 0], ["O", "4h", 0.1101, 0.3566, 0.5], ["O", "4h", 0.117, 0.9201, 0.5]], "relaxed_in": "r²SCAN+U (U = 2.4 eV on Ni)", "starting_structure": "a calculated one from the Materials Project"}, "ground_state": {"method": "r²SCAN+U", "program": "our DFT code", "energy_above_hull_meV_per_atom": 0, "magnetic_order": "ferrimagnetic"}, "notes_on_the_results": {"notes": ["Within 1.5 eV of the Fermi level the density of states, per eV and atom and averaged over about 0.1 eV, is highest (1.07) at the lower end of that range. Within 1.5 eV of the Fermi level it is lowest (0.000) at the upper end of that range.", "The remaining notes are on the crystal's structure and ground state.", "The electrons with a U may settle in several states, and this is the lowest that a search found in this cell.", "The ground state's Fermi level lies about 1.1 eV below a gap of about 1.3 eV, with 4 holes between them for every 36 atoms.", "The crystal comes out as a metal with its U, which suits insulators: a U favours moments, and an order of charges or orbitals that would open a gap can be missed."]}, "run_times": {"this_property": ["Our DFT code, r²SCAN+U single point with density of states (36 atoms, 144 k-points, 1,056-point k-mesh for the density of states, spin-polarised): 7.8 min on 16 vCPUs (Intel Xeon)."]}}